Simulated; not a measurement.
{"formula": "Ca4Mg3Ir2", "space_group": "C2/m", "property": "plasma frequency and Fermi velocity", "method": {"name": "r²SCAN", "program": "The DFT code and BoltzTraP2 26.3.1", "known_error": "In our tests on 28 metals, its plasma frequencies missed the measured ones by 13% in the median and were mostly too high, most of all in the magnets Fe and FeSn, at 1.7 and 2.6 times the measured."}, "notes": ["BoltzTraP2 interpolated the bands from 2018 irreducible k-points. The sums over the Fermi surface are at 300 K, without spin–orbit coupling. The plasma frequency is Drude's, unscreened. All electrons are taken to have one mean free path λ, which isn't calculated. Correlations that make electrons heavier are left out."], "structure": {"cell": {"a": 15.838, "b": 4.234, "c": 7.485, "beta": 109.65}, "sites": [["Ca", "4i", 0.2268, 0, 0.1623], ["Ca", "4i", 0.4205, 0, 0.6592], ["Mg", "2a", 0, 0, 0], ["Mg", "4i", 0.094, 0, 0.7222], ["Ir", "4i", 0.4007, 0, 0.0559]], "relaxed_in": "r²SCAN", "starting_structure": "a calculated one from the Alexandria database"}, "values": {"plasma_frequency_eV": 3.17, "rms_fermi_velocity_1e5_m_per_s": 4.31, "resistivity_times_mean_free_path_1e-16_ohm_m2": 22.9, "lowest_plasma_frequency_eV": 2.66, "highest_plasma_frequency_eV": 3.49, "resistivity_times_mean_free_path_along_best_axis_1e-16_ohm_m2": 18.9, "resistivity_times_mean_free_path_along_worst_axis_1e-16_ohm_m2": 32.9}, "ground_state": {"method": "r²SCAN", "program": "dft", "energy_above_hull_meV_per_atom": 45, "magnetic_order": "none"}, "notes_on_the_results": {"notes": ["The plasma frequency is 3.49 eV at 5° from c, 3.30 along b and 2.66 at 5° from the normal to the bc plane, with a root mean square of 3.17. On their own k-mesh, these sums have 0.54 states per eV and atom at the Fermi level.", "The resistivity times λ is 18.9 × 10⁻¹⁶ Ω m² along c, 21.0 along b and 32.9 normal to the bc plane, with a harmonic mean of 22.9."]}, "run_times": {"this_property": ["r²SCAN single point with band energies, 8 runs (9 atoms, 200 k-points): from 12 s (bands at 112 k-points) to 24 s (bands at 1,009 k-points) on 16 vCPUs (AMD EPYC), summing to 2.3 min.", "BoltzTraP2, band interpolation and Boltzmann transport, 4 runs (9 atoms): from 3 s (5 bands, 112 irreducible k-points) to 19 s (6 bands, 2,018 irreducible k-points) on 4 vCPUs (AMD EPYC), summing to 31 s.", "Together these used 38 vCPU-minutes."]}}